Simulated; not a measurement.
{"fragment": "HN(CH3)2", "formula": "C2H7N", "face": "hexagonal MoSi₂(10-11)", "about": "Part of a network of reactions for the thermal atomic layer deposition of MoSi2 on itself. The slab was cut from the crystal at rev-vdW-DF2's lattice (a = 4.612, c = 6.600 Å), and is 6.8 Å thick, with its lowest 45% of atoms held and Si outermost. In rev-vdW-DF2 it had the lowest surface energy, by only 0.7%, of 24 endings of 6 low-index faces that aren't polar, each in its smallest cell, at chemical potentials midway between those of the film's equilibria with its two neighbouring solids. In rev-vdW-DF2's tests of this slab with Cl, CO and an adatom, a finer k-mesh than the energies' moved an energy of adsorption by up to 0.02 eV (1.5%), a wider cell (where the site was the same) by 0.02 eV (1.3%), and more held layers by 0.03 eV (2.0%), where the percentages are of those energies' mean size. The solid MoSi2 of a cycle's reactions is the usual form, against which this one's static energy is +0.028 eV an atom in rev-vdW-DF2. The film is taken to be this form of the crystal, though it may grow in another, or be amorphous.", "method": "Plane-wave PAW DFT. rev-vdW-DF2 made the structures and vibrations, from starts that learned potentials proposed, and r²SCAN+rVV10, optB88-vdW and RPBE are single points on those structures. optB88-vdW is close kin to rev-vdW-DF2, so their agreement shows little, and RPBE has no dispersion, so it binds large fragments too weakly. A star marks what is adsorbed. Each fragment is alone in its cell on a clean face, where a film that grows is crowded and rough. Energies are electronic, with no zero-point energy unless they say so. The slab is Mo18Si42, with its lowest 27 atoms held, in a cell of 1.07 nm² by 22.5 Å, with a dipole correction. Its k-mesh is 2×2 shifted for structures and 3×3 for energies, which are extrapolated from a Gaussian smearing of 0.2 eV. Each energy had a search for lower electronic states. rev-vdW-DF2's also tested for a magnet, and the other methods have spin only where it found one. Free molecules and solids were relaxed in rev-vdW-DF2 too, in cells and meshes of their own, and each method has one cutoff for them and the slab. Atoms count as bonded within 1.22 times the sum of their covalent radii plus 0.1 Å, and hollows of different stacking aren't told apart. Wavenumbers are with the slab held still, so by the reduced mass the stretch of a bond to one of its atoms is too low, by up to about half where that atom is much the lighter.", "search": "The learned potential PET-MAD relaxed 112 starts, which were made by docking it at random sites. It then tried 64 changes to the lowest. Another learned potential relaxed 144 more starts. DFT relaxed 3 of the proposed structures.", "known_errors": ["Against 9 binding energies of H, O and small molecules on Ru, Rh and Ir, derived from measurements, the mean absolute error was 0.33 eV (29% of the mean size) in rev-vdW-DF2, 0.49 (43%) in r²SCAN+rVV10, 0.33 (29%) in optB88-vdW and 0.29 (25%) in RPBE. In rev-vdW-DF2, all of them were too strong. RPBE's error is mostly that of NH₃ and two alkanes, which it binds too weakly or not at all. In rev-vdW-DF2, 7 differences between them of over 0.2 eV (0.61 on average) were 25% off, and 100% had the right sign. So rev-vdW-DF2 missed our pass mark (0.2 eV and 25%, with differences under 50% off and 85% right in sign). Trends between faces are barely tested. No measured case had a halogen, a precursor or a large ligand, or was on Mo or a compound.", "A random 75 early fragments were searched again, about three times as hard and from another seed. In rev-vdW-DF2 that found a state over 0.1 eV lower (3% of a mean formation energy) in 6 of them, by at most 0.8 eV. The larger ones among them had had about 50 to 65 starts on PET-MAD, where later ones have 112."], "adsorption_energy_eV": {"reaction": "HN(CH3)2(g) → HN(CH3)2*", "rev-vdW-DF2": -1.27, "r²SCAN+rVV10": -1.4, "optB88-vdW": -1.28, "RPBE": -0.43, "range": "0.97 eV, 89% of their mean size (0.13 eV without RPBE)", "signs": "agree"}, "formation_energy_eV": {"reaction": "2 CH4(g) + NH3(g) → HN(CH3)2* + 2 H2(g)", "rev-vdW-DF2": 0.62, "r²SCAN+rVV10": 0.72, "optB88-vdW": 0.6, "RPBE": 1.76, "range": "1.16 eV, 125% of their mean size (0.12 eV without RPBE)", "signs": "agree"}, "desorption": {"about": "Whole, by detailed balance with an ideal gas, assuming that every collision sticks with no barrier, on 15 sites a nm². It may react sooner. The adsorbate's atoms vibrate harmonically on a rigid slab, with imaginary modes and those under 50 cm⁻¹ raised to that, which understates the entropy of what is loosely bound.", "°C": [200, 300, 400], "rev-vdW-DF2_zero_point_change_on_adsorbing_eV": 0.08, "free_energy_of_adsorption_at_10_Pa_eV": {"rev-vdW-DF2": [0.06, 0.32, 0.57], "r²SCAN+rVV10": [-0.06, 0.19, 0.45], "optB88-vdW": [0.05, 0.31, 0.57]}, "log10_rate_constant_per_s": {"rev-vdW-DF2": [4.7, 6.8, 8.3], "r²SCAN+rVV10": [3.4, 5.7, 7.4], "optB88-vdW": [4.6, 6.8, 8.2], "range": [1.3, 1.1, 0.9]}, "unbound_at_this_structure_or_too_weakly_bound_for_a_rate_in": ["RPBE"]}, "in_rev-vdW-DF2": {"bonded": "N to 1 Si", "bonds_to_the_slab_Å": {"N5–Si(s)": [2.04]}, "own_bonds_Å": {"C1–N5": 1.48, "N5–C7": 1.49}, "bader_charge_e": -0.03, "bader_charges_e": {"C1": 0.28, "N5": -1.16, "C7": 0.27}, "work_function_eV": {"clean": 5.07, "with_it": 4.04}, "largest_move_of_a_slab_atom_Å": 0.13, "wavenumbers_cm-1": "60 88 116 188 211 228 243 399 421 861 992 1027 1037 1098 1193 1238 1366 1383 1406 1424 1431 1442 1444 2937 2944 3015 3021 3026 3040 3143", "poses_and_their_eV_above_it_on_the_structures_mesh": [["N to 1 Si", 0.0], ["N to 1 Si", 0.05], ["N to 1 Si", 0.33]], "structure_Å": "C1 0.00 0.00 2.25; H2 0.66 0.72 1.74; H3 0.46 -1.00 2.22; H4 -0.15 0.31 3.29; N5 -1.30 -0.04 1.54; H6 -1.69 0.92 1.53; C7 -2.28 -0.91 2.25; H8 -1.91 -1.94 2.24; H9 -3.25 -0.86 1.73; H10 -2.40 -0.56 3.29; Si(s) -1.33 -0.36 -0.48"}, "run_times": ["a search for a fragment's poses with the learned potential PET-MAD (70 atoms): 472 s on 16 vCPUs (AMD EPYC).", "relaxations with a learned potential, and not DFT (70 atoms): 22 s on one shared H100.", "rev-vdW-DF2 relaxation of a slab, 4 runs (60 to 70 atoms): 35 to 354 s each on 16 vCPUs (AMD EPYC, Intel Xeon).", "rev-vdW-DF2 single point on a slab, with a search for lower electronic states, 3 runs (60 to 70 atoms): 17 to 202 s each on 16 vCPUs (AMD EPYC).", "r²SCAN+rVV10 single point on a slab, with a search for lower electronic states, 2 runs (60 to 70 atoms): 61 to 341 s each on 16 vCPUs (AMD EPYC, Intel Xeon).", "optB88-vdW single point on a slab, with a search for lower electronic states, 2 runs (60 to 70 atoms): 31 to 101 s each on 16 vCPUs (AMD EPYC, Intel Xeon).", "RPBE single point on a slab, with a search for lower electronic states, 2 runs (60 to 70 atoms): 34 to 68 s each on 16 vCPUs (Intel Xeon).", "rev-vdW-DF2 force constants of an adsorbate by finite differences in the DFT code, 2 runs (70 atoms): 517 to 599 s each on 16 vCPUs (Intel Xeon)."]}